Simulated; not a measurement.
{"formula": "AuVSe2", "space_group": "P6_3/mmc", "property": "relaxed structure and formation energy", "method": {"name": "r²SCAN", "program": "our DFT code", "known_error": "On compounds other than oxides and halides in our tests, it missed measured formation enthalpies by 0.06 eV per atom and volumes by 1.6% on average. Its competing phases and elements may have used any of our builds. Put on one zero, their energies agreed within 0.13 meV per atom in nine of ten, but about one magnetic run in fifty ended in another state."}, "notes": ["A learned potential took the relaxation's first steps, and DFT finished it. No distortion of lower symmetry was looked for, except any that an order of spins or orbitals brings, so the crystal may be unstable against one.", "The values with spin–orbit coupling rest on a further run, with no atom moved and the spins started along c. All the others leave it out. In our tests on six compounds, our DFT code and VASP differed by 0.01 eV per atom on average in the coupling's effect on the formation energy.", "The hull is built from a list of measured and predicted phases of these elements, in the same method. Most of those were relaxed by a learned potential and then loosely by DFT, which in a few left the potential's cell as it was.", "In our tests the cohesive energies of 22 transition metals missed by 0.4 eV per atom on average, and a compound carries its elements' errors in proportion.", "The formation energy is relative to fcc Au, bcc V and trigonal Se.", "Our list of phases has no other structure of this formula, so none was compared.", "Its gap is called direct or indirect in the zone of the magnetic cell, which is 4 times as large as the crystal's primitive cell and folds its bands.", "r²SCAN can choose the wrong magnetic order, or give one to a crystal that really has none."], "caution": "Some of these results are doubtful; see the notes after them.", "structure": {"cell": {"a": 3.502, "c": 15.716}, "sites": [["Au", "2a", 0, 0, 0], ["V", "2c", "1/3", "2/3", 0.25], ["Se", "4e", 0, 0, 0.1545]], "relaxed_in": "r²SCAN", "before_relaxation": {"source": "a calculated one from the Alexandria database", "space_group": "P6_3/mmc", "cell": {"a": 3.377, "c": 16.073}, "sites": [["Au", "2a", 0, 0, 0], ["V", "2c", "1/3", "2/3", 0.25], ["Se", "4e", 0, 0, 0.155]]}}, "values": {"formation_energy_eV_per_atom": -0.594, "energy_above_hull_meV_per_atom": 69, "cohesive_energy_eV_per_atom": 3.88, "band_gap_eV": 0.36, "gap_is_direct": false, "least_direct_gap_eV": 0.46, "density_g_per_cm3": 8.08, "volume_Å3_per_atom": 20.86, "magnetic_order": "antiferromagnetic", "kind_of_order_is_decided_in_this_method": true, "net_moment_μB_per_formula_unit": 0.0, "formation_energy_with_spin_orbit_eV_per_atom": -0.582, "band_gap_with_spin_orbit_eV": 0.36, "dimensions_of_bonding": 3, "is_polar": false, "nearest_neighbours_Å": {"Au–Se": 2.43, "V–Se": 2.52}, "neighbours": {"Au": "2 Se at 2.43 Å (180° apart)", "V": "6 Se at 2.52 Å [VSe₆ trigonal prism]", "Se": "1 Au at 2.43 Å and 3 V at 2.52 Å"}, "shortest_distances_of_other_pairs_Å": {"Au–Au": 3.5, "V–V": 3.5}, "lowest_mixture_of_other_formulas": [{"formula": "V5Se8", "space_group": "C2/m", "share_of_atoms": 0.65, "formation_energy_eV_per_atom": -0.98, "structure_is_from": "the Materials Project"}, {"formula": "AuSe", "space_group": "C2/m", "share_of_atoms": 0.2, "formation_energy_eV_per_atom": -0.132, "structure_is_from": "the Materials Project"}, {"formula": "Au", "share_of_atoms": 0.15}], "energy_above_that_mixture_meV_per_atom": 69}, "notes_on_the_results": {"notes": ["Through its 6 Se, V shares edges with 6 V. That count leaves out Au.", "The relaxed crystal is itself among the listed phases, one built by analogy.", "A non-collinear magnetic order, of which none was calculated, is likely to be lower.", "In its magnetic order, a distortion shifts atoms by up to 0.05 Å, which is averaged out in the structure that is given.", "Without a U, the gap in r²SCAN of a compound with moments on an open d shell can be several times too narrow."]}, "run_times": {"relaxation_and_ground_state": ["The learned potential PET-OMat, first guess at the structure, which DFT may not use (8 atoms): 14 s on 4 vCPUs (AMD EPYC).", "Our DFT code, r²SCAN single point, 15 runs (8 atoms): from 7 s (324 k-points, light settings) to 21 s (363 k-points, spin-polarised, light settings) on 4 vCPUs (AMD EPYC), summing to 3.1 min.", "Our DFT code, r²SCAN single point, 15 runs: from 14 s (16 atoms, 162 k-points, spin-polarised, light settings) to 97 s (32 atoms, 144 k-points, spin-polarised) on 16 vCPUs, summing to 9.4 min.", "Our DFT code, r²SCAN relaxation, 2 runs (8 atoms): 13 s (162 k-points, 6 steps) and 17 s (363 k-points, 2 steps) on 4 vCPUs (AMD EPYC).", "Our DFT code, r²SCAN relaxation, 6 runs (spin-polarised): from 12 s (8 atoms, 363 k-points, 6 steps) to 77 s (32 atoms, 72 k-points, 7 steps) on 16 vCPUs, summing to 3.8 min.", "Our DFT code, r²SCAN single point (8 atoms, 300 k-points, spin-polarised, light settings): 90 s on 4 vCPUs (AMD EPYC).", "Our DFT code, r²SCAN single point with band energies, 4 runs (32 atoms, spin-polarised): from 35 s (24 k-points, bands at 15 k-points) to 2.7 min (144 k-points, bands at 85 k-points) on 16 vCPUs (AMD EPYC), summing to 7.8 min.", "Our DFT code, r²SCAN+SOC single point with band energies (32 atoms, 24 k-points, bands at 15 k-points): 2.2 min on 16 vCPUs (AMD EPYC).", "Together these used 6.5 vCPU-hours."]}}